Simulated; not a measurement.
{"formula": "Mg3Ti2O7", "space_group": "Cmc2_1", "property": "electronic permittivity and Born charges", "method": {"name": "HSE06 perturbation theory, with the ions held, on the structure from r²SCAN", "program": "dft", "known_error": "In our tests of HSE06 on 19 crystals without moments, the electronic permittivity was typically 2% from the measured one, and at worst 35% too low."}, "notes": ["Those differ slightly, which adds to the error of any difference between the runs, and can by itself fail a check.", "The indices and the reflectance, at normal incidence, hold well below the gap and above the vibrations, and the polarisability is by Clausius and Mossotti's relation. A single permittivity is a mean over directions, and the single index and the reflectance follow from the mean electronic permittivity. The principal indices are listed lowest first, and the birefringence is their spread.", "Tensors have x along a and y in the plane of a and b, and a Born tensor is that of the atom at its site's listed position, with a row for each direction of the field. An element's sites are numbered in the structure's order.", "The structure's stability wasn't tested in HSE06.", "The remaining notes are on the crystal's structure and ground state.", "In a wide-gap oxide of Ti, V, Nb, Ta, Mo or W, the gap in r²SCAN is typically 0 to 15% below the measured edge of absorption, by our tests."], "caution": "Some of these results are doubtful; see the notes after them.", "values": {"electronic_permittivity": 4.32, "refractive_index": 2.08, "principal_refractive_indices": [2.047, 2.085, 2.101], "birefringence": 0.054, "reflectance_below_the_gap": 0.123, "electronic_polarisability_Å3_per_formula_unit": 15.2, "electronic_permittivity_tensor": [[4.19, 0, 0], [0, 4.41, 0], [0, 0, 4.35]], "born_charges_e": [{"site": "Mg1", "mean": 2.12, "tensor": [[2.04, 0, 0], [0, 2.17, 0.16], [0, 0.17, 2.16]]}, {"site": "Mg2", "mean": 2.17, "tensor": [[2.38, -0.32, -0.2], [-0.03, 2.07, -0.12], [0.14, 0.19, 2.05]]}, {"site": "Ti", "mean": 5.65, "tensor": [[5.15, 0.55, -0.49], [-0.7, 6.0, -0.81], [-0.14, 0.47, 5.8]]}, {"site": "O1", "mean": -2.55, "tensor": [[-4.06, 0, 0], [0, -1.94, 0.11], [0, -0.17, -1.67]]}, {"site": "O2", "mean": -2.56, "tensor": [[-1.55, -0.18, 0], [-0.13, -3.14, 1.19], [-0.05, 1.25, -2.98]]}, {"site": "O3", "mean": -2.71, "tensor": [[-1.62, 0.06, -0.15], [0.08, -3.18, 1.42], [-0.26, 1.42, -3.32]]}, {"site": "O4", "mean": -2.33, "tensor": [[-3.36, -0.4, 0.3], [-0.33, -1.86, 0.08], [0.23, -0.08, -1.79]]}]}, "structure": {"cell": {"a": 17.729, "b": 5.131, "c": 5.316}, "sites": [["Mg", "4a", 0, 0.2411, 0], ["Mg", "8b", 0.1945, 0.2566, 0.1171], ["Ti", "8b", 0.1061, 0.2579, 0.5587], ["O", "4a", 0, 0.1358, 0.6073], ["O", "8b", 0.0798, 0.422, 0.2179], ["O", "8b", 0.1324, 0.0626, 0.8476], ["O", "8b", 0.2062, 0.3721, 0.4913]], "relaxed_in": "r²SCAN", "starting_structure": "a calculated one from the Alexandria database"}, "ground_state": {"method": "r²SCAN", "program": "dft", "energy_above_hull_meV_per_atom": 72, "magnetic_order": "none"}, "notes_on_the_results": {"notes": ["The field's k-mesh was a little too coarse. So HSE06's response is corrected by two thirds of the change that r²SCAN shows from that mesh to a converged one, since HSE06's electronic permittivity changed by about that share in our tests. Uncorrected, the mean electronic permittivity is 4.29."]}, "run_times": {"this_property": ["HSE06 single point (24 atoms, 15 k-points): 16 s on 16 vCPUs (AMD EPYC).", "HSE06 DFPT permittivity and Born charges with their ground state (24 atoms, 15 k-points): 12 min on 16 vCPUs (AMD EPYC).", "r²SCAN DFPT permittivity and Born charges with their ground state (24 atoms, 15 k-points): 74 s on 16 vCPUs (AMD EPYC).", "r²SCAN DFPT permittivity and Born charges with their ground state (24 atoms, 36 k-points, further k-points of its own for the field's response): 28 s on 16 vCPUs (AMD EPYC).", "Together these used 3.7 vCPU-hours."]}}